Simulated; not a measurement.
{"formula": "SrMg3(CO3)4", "space_group": "R32", "property": "band gap", "method": {"name": "HSE06, without phonons or spin–orbit coupling, but for the values that name the coupling", "program": "dft"}, "notes": ["HSE06's band edges were sought on its k-mesh, at points where the ground state's bands lie at or near their edges, and where its own levels pointed to a narrower gap. So a place that symmetry doesn't fix is usually taken from those bands, and is only rough.", "Coordinates of k are in the reciprocal axes of the conventional cell."], "values": {"band_gap_eV": 6.95, "gap_type": "indirect", "valence_top_at": "Γ", "conduction_bottom_at": "near k = (0, 0, 0.73)", "least_direct_gap_eV": 6.98, "least_direct_gap_at": "near k = (0, 0, 0.73)", "band_gap_with_spin_orbit_eV": 6.95}, "structure": {"cell": {"a": 9.576, "c": 7.902}, "sites": [["Sr", "3a", 0, 0, 0], ["Mg", "9d", 0.5466, 0, 0], ["C", "3b", 0, 0, 0.5], ["C", "9e", 0.4517, 0, 0.5], ["O", "9e", 0.5874, 0, 0.5], ["O", "9e", 0.8654, 0, 0.5], ["O", "18f", 0.0124, 0.2131, 0.1899]], "relaxed_in": "r²SCAN", "starting_structure": "a calculated one from the Alexandria database"}, "ground_state": {"method": "r²SCAN", "program": "dft", "energy_above_hull_meV_per_atom": 13, "band_gap_eV": 5.62, "magnetic_order": "none"}, "notes_on_the_results": {"notes": ["Spin–orbit coupling doesn't change the gap in r²SCAN on this structure, and so is taken not to change HSE06's."], "on_the_method": {"known_error": "In our tests on 19 crystals other than halides to which it gave over 6 eV, HSE06 missed the measured gap, mostly an edge of absorption, by 0.65 eV on average, and was usually too narrow."}}, "run_times": {"this_property": ["HSE06 single point with band energies (20 atoms, 3×3×3 k-mesh, bands at 5 k-points): 27 s on 16 vCPUs (AMD EPYC).", "r²SCAN+SOC single point with band energies (20 atoms, 54 k-points, with a search for the band edges over many further k-points): 33 s on 16 vCPUs (AMD EPYC).", "Together these used 16 vCPU-minutes.", "Of these, the runs added for a study of the band edges with spin–orbit coupling (methods run: r²SCAN+SOC) used 8.8 vCPU-minutes.", "A calculation may also rest on runs that weren't added for it."]}}